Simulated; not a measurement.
{"property": "formation energy and charge levels of a defect in a 2D semiconductor or insulator", "host": "monolayer WS₂ (2H) under 2% biaxial tension", "formula": "WS2", "defect": "Ge on a site of S", "symbol": "Ge_S", "series": ["Atoms on a site of S, in monolayer WS₂ under 2% biaxial tension, with what is put in changing", "Ge_S in monolayer WS₂, with the biaxial strain changing"], "method": "Plane-wave PAW DFT in our DFT code, on a free-standing monolayer that repeats only in its plane, with no symmetry and no vibrations. r²SCAN+rVV10 made 80 rough relaxations in a cell of 48 sites at one k-point, from different sites, remade bonds, random moves and net spins, and from the lowest neutral shapes among 120 relaxations in a learned potential. The search had no starts from the learned potential PET-MAD. In 3,051 other cases its starts gave a neutral form over 0.1 eV (4% of a typical gap) below the other first starts' in 1.0%, and such a form of another defect in 2.4%. That test covered only neutral states. r²SCAN+rVV10 relaxed the lowest few at each charge in the main cell of 108 sites at Γ, and HSE06, which has no dispersion here, relaxed the lowest few of those, and each charge's shape at the next. r²SCAN+rVV10 also tried HSE06's lowest. rev-vdW-DF2 relaxed only r²SCAN+rVV10's lowest, or failing that HSE06's. Each of these three functionals has its own lattice, which is strained and held. Forces were brought under 0.025 eV/Å. The charges from −2 to +2 were tried. The screened hybrid is a single point on HSE06's structure. It is r²SCAN with a share of exact exchange that follows the sheet's calculated screening, from 6% at short range to 100% at long range. Spin–orbit coupling is only in the values that name it, which are single points with any moment along the normal. Each listed charge's lowest state in the main cell was tested by our DFT code's search for lower electronic states. A charged cell is corrected to a lone defect by our own form of the dielectric-slab correction (after Komsa and others, Phys. Rev. X 4, 031044), with r²SCAN+rVV10's static polarisabilities and the far atoms' potentials.", "lab_check_and_known_error": "This kind missed its lab check for levels, sites and ionisation energies, and passed it for the type of doping. The levels were measured by tunnelling in Mo and W dichalcogenides on substrates, while these sheets are free, and are themselves uncertain by 0.1 to 0.35 eV. With spin–orbit shifts added, HSE06's one-electron levels missed 21 measured depths by 0.30 eV on average (14% of the gap, against a mark of 10%), mostly by being shallower, and ordered 87% of clearly different pairs rightly. Its charge transition levels missed 12 by 0.29 eV (15%), the screened hybrid's by 0.27 (14%), and both ordered only 55% rightly. HSE06 had the measured type of doping in 24 of 26 cases, and the site, shape or spin in 10 of 14, some of them measured on thicker crystals, and two hosts' ionisation energies missed by 3% on average. Before doubtful measurements were set aside those were 25 of 29, 10 of 15 and, for three hosts, 6%. No formation energy was checked against a measurement. In r²SCAN+rVV10, and mostly in Mo and W dichalcogenides, a cell about twice as large moved formation energies and levels by 0.02 eV on average (under 1% of the mean energy or gap), though a shallow carrier's can move by 0.2. In that functional VASP repeated 49 formation energies to 0.02 eV on average (0.7% of their mean size), and 99 levels to under 0.01 eV (0.3% of the gap). In 59 cases from across this kind, a search with three times the starts found an HSE06 state that was over 0.1 eV lower (4% of a typical gap) at 10 of 195 charges, by up to 0.85 eV, though at none in a Mo or W dichalcogenide.", "definitions": "A defect counts as named while its guests stay near their sites and no other atom leaves its own by most of a bond. Other defects of the same atoms, such as swaps, weren't searched in full. Charge transition levels are thermodynamic, between the lowest shapes and spins found at each charge, and include the weakly screened energy of charging a sheet in vacuum. Of the band gaps, only the screened hybrid's and G₀W₀'s have that energy too, so a level just beyond another method's edge (a negative depth) can be inside a free sheet's gap. The screened hybrid's depths can be a few tenths of an eV too large, as its gap is mostly wider than G₀W₀'s and lacks spin–orbit coupling. A substrate or a dielectric would narrow the gap, and make donors and acceptors shallower. A carrier spreads over the cell if its mean weight on the outer half of the atoms is over 60% of that on all. A charge that is only such a carrier isn't counted, and a method that doesn't hold a charge has no value for its levels. A defect that is positive at mid-gap acts as a donor, and one that is negative as an acceptor, while a neutral one may still be a deep trap. There two charges are given where a level lies within 0.1 eV, and a neutral defect's spread carrier counts as given up. The screening length is 2π times the in-plane polarisability. One-electron levels are Kohn–Sham eigenvalues above that method's valence band, aligned by the far atoms with no charge correction. They're among the ten bands on either side of the last filled one, less those that spread over the cell. Without spin or spin–orbit coupling each holds two electrons. HSE06's solid reservoirs have r²SCAN+rVV10's cells, which are scaled to its own minimum unless they hold layers, chains or molecules. In a limit that is rich in one of the host's elements, the monolayer sets the other's, and no further compound is considered. A method in which the monolayer is unstable against its elements has no such limits. Heights count from the bent sheet, and nearest atoms are in Å from the defect's middle, with z along the normal. Moments are Hirshfeld's. A small v is a vacancy.", "notes": ["In HSE06 the level to the charge +2 lies well inside the valence band, and isn't listed.", "In the screened hybrid the charge +1 is stable over less than 0.15 eV, which is within the method's error."], "host_values": {"lattice_constants_Å": {"HSE06": [3.222], "r²SCAN+rVV10": [3.233], "rev-vdW-DF2": [3.237]}, "bonds_in_HSE06_Å": {"W–S": [2.41]}, "band_gap_eV": {"HSE06": 1.87, "screened hybrid": 2.42, "r²SCAN+rVV10": 1.47, "rev-vdW-DF2": 1.45, "r²SCAN+rVV10 with spin–orbit coupling": 1.43}, "valence_band_from_the_vacuum_eV": {"HSE06": -6.02, "screened hybrid": -6.32, "r²SCAN+rVV10": -5.82, "rev-vdW-DF2": -5.87, "r²SCAN+rVV10 with spin–orbit coupling": -5.79}, "static_screening_length_in_r²SCAN+rVV10_Å": 39.2, "formation_energy_eV_per_formula_unit": {"HSE06": -2.7, "r²SCAN+rVV10": -2.51, "rev-vdW-DF2": -2.45}}, "formation_energy_when_neutral_eV": {"from diamond-structure Ge and α-S": {"HSE06": 3.83, "r²SCAN+rVV10": 3.84, "rev-vdW-DF2": 3.62}, "on the two limits": "They are lower bounds, since a guest's own compounds with the host's elements may form first, which can raise them by several eV.", "W-rich, with Ge from diamond-structure Ge": {"HSE06": 2.48, "r²SCAN+rVV10": 2.59, "rev-vdW-DF2": 2.39}, "S-rich, with Ge from diamond-structure Ge": {"HSE06": 3.83, "r²SCAN+rVV10": 3.84, "rev-vdW-DF2": 3.62}}, "charge_with_the_Fermi_level_at_mid_gap": {"HSE06": "0 or -1", "screened hybrid": "-1", "r²SCAN+rVV10": "0 or -1", "rev-vdW-DF2": "0 or -1"}, "charges_stable_within_the_gap": {"HSE06": [0, -1], "screened hybrid": [1, 0, -1]}, "charge_transition_levels": [{"transition": "(+1/0)", "caution": "Some of these results are doubtful; see the notes after them.", "from_the_vacuum_eV": {"HSE06": -6.25, "screened hybrid": -6.23, "r²SCAN+rVV10": -6.26, "rev-vdW-DF2": -6.09, "r²SCAN+rVV10 with spin–orbit coupling": -6.17}, "above_the_valence_band_eV": {"HSE06": -0.23, "screened hybrid": 0.09, "r²SCAN+rVV10": -0.44, "rev-vdW-DF2": -0.23, "r²SCAN+rVV10 with spin–orbit coupling": -0.38}, "below_the_conduction_band_eV": {"HSE06": 2.1, "screened hybrid": 2.33, "r²SCAN+rVV10": 1.91, "rev-vdW-DF2": 1.68, "r²SCAN+rVV10 with spin–orbit coupling": 1.8}, "notes_on_the_results": {"caution": ["At the charge +1 the carrier is lower when spread over the cell in r²SCAN+rVV10, where a higher state that holds it is counted."]}}, {"transition": "(0/-1)", "from_the_vacuum_eV": {"HSE06": -5.14, "screened hybrid": -5.21, "r²SCAN+rVV10": -5.16, "rev-vdW-DF2": -5.13, "r²SCAN+rVV10 with spin–orbit coupling": -5.15}, "above_the_valence_band_eV": {"HSE06": 0.89, "screened hybrid": 1.11, "r²SCAN+rVV10": 0.65, "rev-vdW-DF2": 0.73, "r²SCAN+rVV10 with spin–orbit coupling": 0.64}, "below_the_conduction_band_eV": {"HSE06": 0.99, "screened hybrid": 1.31, "r²SCAN+rVV10": 0.82, "rev-vdW-DF2": 0.72, "r²SCAN+rVV10 with spin–orbit coupling": 0.79}}, {"transition": "(-1/-2)", "from_the_vacuum_eV": {"HSE06": -3.73, "screened hybrid": -3.76, "r²SCAN+rVV10": -3.77, "rev-vdW-DF2": -3.96, "r²SCAN+rVV10 with spin–orbit coupling": -3.78}, "above_the_valence_band_eV": {"HSE06": 2.29, "screened hybrid": 2.56, "r²SCAN+rVV10": 2.04, "rev-vdW-DF2": 1.91, "r²SCAN+rVV10 with spin–orbit coupling": 2.01}, "below_the_conduction_band_eV": {"HSE06": -0.42, "screened hybrid": -0.14, "r²SCAN+rVV10": -0.57, "rev-vdW-DF2": -0.46, "r²SCAN+rVV10 with spin–orbit coupling": -0.58}}], "agreement_of_the_methods": "HSE06, r²SCAN+rVV10 and rev-vdW-DF2 agree on the sign of the formation energy from the elements, and span 0.22 eV, or 6% of the largest. HSE06, screened hybrid, r²SCAN+rVV10 and rev-vdW-DF2 agree on its charge at mid-gap, though a level lies close to there. From the vacuum, the 4 functionals' (+1/0) levels span 0.17 eV, or 9% of HSE06's gap. From the vacuum, the 4 functionals' (0/-1) levels span 0.08 eV, or 4% of HSE06's gap. From the vacuum, the 4 functionals' (-1/-2) levels span 0.23 eV, or 12% of HSE06's gap.", "states": [{"charge": 1, "method": "HSE06", "net_spin_μB": 1, "structure": "One Ge lies 0.66 Å outwards and 0.34 Å sideways from a site of S, with 3 W at 2.81 (×2) and 3.10 Å.", "largest_moments_μB": ["W 0.28", "W 0.28", "Ge 0.22", "W -0.07"], "Bader_charges_e": ["Ge +0.36"], "one_electron_levels_in_the_gap_eV": {"HSE06": ["0.62: up, empty, 51% on W, 28% on S, 21% on Ge", "0.68 (×2): down, empty, 51% on W, 28% on S, 22% on Ge"], "r²SCAN+rVV10 with spin–orbit coupling": ["0.19: empty", "0.28 (×2): empty"]}, "charge_correction_eV": 0.77, "nearest_atoms": ["Ge 0.00 0.00 2.16", "W 1.85 1.07 -0.08", "W 0.33 -1.67 -0.08", "W -1.28 1.12 -0.08", "S -2.86 0.18 1.50", "S -1.28 -2.56 1.50", "S 3.43 0.15 1.49", "S 1.85 2.89 1.49", "S 0.28 0.16 -1.62", "S -1.30 2.94 1.50", "S 1.90 -2.60 1.50"]}, {"charge": 0, "method": "HSE06", "net_spin_μB": 0, "structure": "One Ge lies 0.19 Å inwards from a site of S, with 3 W at 2.46 Å and 1 S at 2.68 Å.", "Bader_charges_e": ["Ge +0.13"], "one_electron_levels_in_the_gap_eV": {"HSE06": ["1.26: empty, 47% on Ge, 30% on W, 24% on S"], "r²SCAN+rVV10 with spin–orbit coupling": ["0.78 (×2): empty"]}, "nearest_atoms": ["Ge 0.00 0.00 1.39", "W 1.78 1.02 0.04", "W 0.00 -2.05 0.04", "W -1.78 1.03 0.03", "S 0.00 0.00 -1.29", "S 1.65 -2.86 1.57", "S 3.30 0.00 1.57", "S -3.30 0.00 1.57", "S -1.65 -2.86 1.57", "S -1.65 2.85 1.57", "S 1.65 2.85 1.57"], "next_states_found": [{"higher_by_eV": {"HSE06": 0.06}, "net_spin_μB": 2, "structure": "One Ge lies 0.54 Å outwards from a site of S, with 3 W at 2.80 Å."}, {"higher_by_eV": {"HSE06": 0.14}, "net_spin_μB": 2, "structure": "One Ge lies 0.18 Å outwards and 0.10 Å sideways from a site of S, with 3 W at 2.54 (×2) and 2.66 Å."}]}, {"charge": -1, "method": "HSE06", "net_spin_μB": 1, "structure": "One Ge lies 0.11 Å outwards from a site of S, with 3 W at 2.54 Å.", "largest_moments_μB": ["Ge 0.59", "W 0.08", "W 0.07", "W 0.07"], "Bader_charges_e": ["Ge -0.01"], "one_electron_levels_in_the_gap_eV": {"HSE06": ["0.05 (×2): up, filled, 63% on W, 27% on S, 10% on Ge", "0.12: up, filled, 54% on W, 33% on S, 13% on Ge", "0.14 (×2): down, filled, 59% on W, 27% on S, 14% on Ge", "1.58: down, empty, 48% on Ge, 31% on W, 21% on S"], "r²SCAN+rVV10 with spin–orbit coupling": ["0.17 (×2): filled", "0.24: filled", "1.12: empty"]}, "charge_correction_eV": 0.74, "nearest_atoms": ["Ge 0.00 0.00 1.66", "W 0.00 -1.93 0.01", "W -1.67 0.96 0.01", "W 1.67 0.96 0.01", "S 0.00 0.00 -1.45", "S -1.62 2.81 1.55", "S 1.62 -2.81 1.55", "S 3.24 0.00 1.55", "S 1.62 2.81 1.55", "S -3.24 0.00 1.55", "S -1.62 -2.81 1.55"], "next_states_found": [{"higher_by_eV": {"HSE06": 0.22}, "net_spin_μB": 1, "structure": "One Ge lies 0.43 Å outwards and 0.08 Å sideways from a site of S, with 3 W at 2.68 and 2.74 (×2) Å."}]}, {"charge": -2, "method": "HSE06", "net_spin_μB": 0, "structure": "One Ge lies 0.33 Å outwards from a site of S, with 3 W at 2.65 Å.", "Bader_charges_e": ["Ge -0.04"], "one_electron_levels_in_the_gap_eV": {"HSE06": ["0.12: filled, 55% on W, 42% on S", "0.64 (×3): filled, 47% on W, 30% on Ge, 23% on S"], "r²SCAN+rVV10 with spin–orbit coupling": ["0.11 (×2): filled", "0.54 (×2): filled", "0.62 (×2): filled", "0.66 (×2): filled"]}, "charge_correction_eV": 3.1, "nearest_atoms": ["Ge 0.00 0.00 1.86", "W 1.62 0.93 -0.02", "W 0.00 -1.87 -0.02", "W -1.61 0.93 -0.02", "S 0.00 0.00 -1.53", "S 3.21 0.00 1.53", "S 1.60 -2.78 1.53", "S 1.61 2.77 1.53", "S -1.60 2.77 1.53", "S -3.20 0.00 1.52", "S -1.60 -2.78 1.53"]}], "lowest_neutral_shapes_of_the_search": [{"method": "r²SCAN+rVV10, roughly, in the small cell", "above_the_lowest_eV": 0.0, "net_spin_μB": 0, "structure": "One Ge lies 0.19 Å inwards from a site of S, with 3 W at 2.46 Å."}, {"method": "r²SCAN+rVV10, roughly, in the small cell", "above_the_lowest_eV": 0.03, "net_spin_μB": 2, "structure": "One Ge lies 0.53 Å outwards from a site of S, with 3 W at 2.78 Å."}, {"method": "r²SCAN+rVV10, roughly, in the small cell", "above_the_lowest_eV": 0.08, "net_spin_μB": 2, "structure": "One Ge lies 0.17 Å outwards and 0.08 Å sideways from a site of S, with 3 W at 2.52, 2.59 and 2.61 Å."}], "run_times": ["r²SCAN+rVV10 single point in our DFT code (48 atoms): 14 s on 4 vCPUs (AMD EPYC).", "r²SCAN+rVV10 rough relaxations of the search, up to eight in turn, in our DFT code, 20 runs (48 atoms): 58 to 747 s each on 4 vCPUs (AMD EPYC 9755).", "relaxations with a learned potential, and not DFT (48 atoms): 6 s on one shared H100.", "r²SCAN+rVV10 single point in our DFT code, 7 runs (108 atoms): 24 to 109 s each on 16 vCPUs (AMD EPYC, AMD EPYC 9755, Intel Xeon 6975P-C).", "r²SCAN+rVV10 relaxation in our DFT code, 18 runs (108 atoms): 63 to 465 s each on 16 vCPUs (AMD EPYC 9755, Intel Xeon 6975P-C).", "HSE06 single point in our DFT code (108 atoms): 12 s on one H200.", "HSE06 relaxation in our DFT code, 17 runs (108 atoms): 11 to 40 s each on one H100.", "HSE06 search for a lower electronic state in our DFT code, 7 runs (108 atoms): 37 to 50 s each on one H100.", "r²SCAN+rVV10 search for a lower electronic state in our DFT code, 7 runs (108 atoms): 307 to 477 s each on 16 vCPUs (AMD EPYC 9755, Intel Xeon 6975P-C).", "screened hybrid single point in our DFT code (108 atoms): 218 s on 32 vCPUs (AMD EPYC).", "screened hybrid single point with a search for a lower electronic state in our DFT code, 5 runs (108 atoms): 34 to 80 s each on one H100.", "rev-vdW-DF2 single point in our DFT code (108 atoms): 20 s on 16 vCPUs (AMD EPYC).", "rev-vdW-DF2 relaxation with a search for a lower electronic state in our DFT code, 5 runs (108 atoms): 56 to 242 s each on 16 vCPUs (AMD EPYC 9755, Intel Xeon 6975P-C).", "r²SCAN+rVV10 spin–orbit single point in our DFT code (108 atoms): 127 s on 32 vCPUs (Intel Xeon).", "r²SCAN+rVV10 spin–orbit single point with a search for a lower electronic state in our DFT code, 5 runs (108 atoms): 15 to 39 s each on one H100."]}